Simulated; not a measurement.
{"formula": "MnS2O6F2", "space_group": "P-3", "property": "dielectric response", "method": {"name": "r²SCAN+U+rVV10 (U = 1.7 eV on Mn) finite displacements for the vibrations and the Born charges, by forces and Berry phases, and HSE06 perturbation theory for the electronic permittivity, at 0 K, in its magnetic order and averaged over that order's domains", "program": "dft", "known_error": "In our tests of this method on magnetic insulators in which HSE06 gave a value, most of them with a U, the electronic permittivity was typically 5% from the measured one (12 crystals, whose mean errors reached 10%), and the static one typically 7% (15, many measured at room temperature, whose mean errors reached 21%), but no tested crystal was made of layers or chains."}, "notes": ["Perturbation theory here doesn't take r²SCAN with spin, so the electronic permittivity is HSE06's, on the same structure.", "The indices and the reflectance, at normal incidence, hold well below the gap and above the vibrations, and the polarisability is by Clausius and Mossotti's relation. A single permittivity is a mean over directions, and the single index and the reflectance follow from the mean electronic permittivity. The principal indices are listed lowest first, and the birefringence is their spread.", "Tensors have x along a and y in the plane of a and b, and a Born tensor is that of the atom at its site's listed position, with a row for each direction of the field.", "The listed frequencies are harmonic, at Γ and transverse, with each degenerate set given once. Stability away from Γ wasn't calculated.", "The remaining notes are on the crystal's structure and ground state.", "In our tests on oxides of divalent Mn or Ni, the gap in r²SCAN with a U was mostly too narrow, by up to 1.8 eV.", "r²SCAN+U+rVV10 can choose the wrong magnetic order, or give one to a crystal that really has none."], "structure": {"cell": {"a": 5.104, "c": 6.683}, "sites": [["Mn", "1a", 0, 0, 0], ["S", "2d", "1/3", "2/3", 0.2391], ["O", "6g", 0.0769, 0.3755, 0.188], ["F", "2d", "1/3", "2/3", 0.4723]], "relaxed_in": "r²SCAN+U+rVV10 (U = 1.7 eV on Mn)", "starting_structure": "a guess, made by putting other elements into another crystal's structure, and relaxing or resizing it with learned potentials"}, "values": {"static_permittivity": 4.3, "electronic_permittivity": 2.23, "ionic_permittivity": 2.07, "refractive_index": 1.49, "principal_refractive_indices": [1.452, 1.516, 1.516], "birefringence": 0.063, "reflectance_below_the_gap": 0.039, "electronic_polarisability_Å3_per_formula_unit": 10.5, "static_permittivity_tensor": [[4.67, 0, 0], [0, 4.67, 0], [0, 0, 3.58]], "electronic_permittivity_tensor": [[2.3, 0, 0], [0, 2.3, 0], [0, 0, 2.11]], "born_charges_e": [{"site": "Mn", "mean": 2.5, "tensor": [[2.69, 0.34, 0], [-0.34, 2.69, 0], [0, 0, 2.14]]}, {"site": "S", "mean": 3.52, "tensor": [[3.68, -0.36, 0], [0.36, 3.68, 0], [0, 0, 3.21]]}, {"site": "O", "mean": -1.3, "tensor": [[-1.0, -0.22, -0.05], [-0.32, -2.04, -0.45], [-0.05, -0.42, -0.87]]}, {"site": "F", "mean": -0.86, "tensor": [[-0.46, 0.04, 0], [-0.04, -0.46, 0], [0, 0, -1.65]]}], "infrared_active_frequencies_cm-1": [99, 133, 207, 273, 411, 544, 595, 799, 1087, 1247], "permittivity_that_each_adds": [0.3, 0.12, 0.93, 0.17, 0.04, 0.05, 0.07, 0.11, 0.04, 0.24], "other_optical_frequencies_cm-1": [91, 130, 144, 241, 417, 553, 590, 836, 1111, 1244], "highest_polar_longitudinal_frequency_cm-1": 1343}, "ground_state": {"method": "r²SCAN+U+rVV10", "program": "dft", "energy_above_hull_meV_per_atom": 0, "magnetic_order": "antiferromagnetic"}, "notes_on_the_results": {"notes": ["Of the 2.07 that the ions add to the mean permittivity, 0.93 comes from the vibration at 207 cm⁻¹ (kinetic energy 68% Mn, 17% F and 10% O), 0.30 from that at 99 cm⁻¹ (56% O and 36% F) and 0.24 from that at 1247 cm⁻¹ (56% O and 44% S). The polar vibrations' mean frequency, weighted by what each adds and taken over inverse squares, is 183 cm⁻¹.", "The lowest optical vibration's kinetic energy is 62% O, 22% F and 17% S, and the highest one's 56% O and 44% S.", "The structure's symmetry forbids piezoelectricity.", "For comparison, the crystal was relaxed again and calculated wholly in PBEsol, with a U of 3.9 eV on Mn, without dispersion forces. Its volume there is 22.3% larger. Its gap on the k-mesh is then 4.99 eV. That gives a mean electronic permittivity of 2.10 and a static one of 3.97, with the lowest vibration at 73 cm⁻¹. That relaxation, and any run in PBEsol with phonons or Berry phases, count in this record's times, but not in its values."]}, "run_times": {"this_property": ["r²SCAN+U+rVV10 finite-difference Γ-point phonons with their ground state (22 atoms, 45 k-points, spin-polarised): 3.7 min on 16 vCPUs (AMD EPYC).", "r²SCAN+U+rVV10 single point with Berry-phase polarisation, 34 runs (22 atoms, 45 k-points, spin-polarised): 5 to 50 s each on 16 vCPUs, summing to 14 min.", "HSE06 single point (22 atoms, 12 k-points, spin-polarised): 15 s on 16 vCPUs (Intel Xeon).", "HSE06 DFPT permittivity and Born charges with their ground state (22 atoms, 12 k-points, further k-points of its own for the field's response, spin-polarised): 2.4 min on 32 vCPUs (Intel Xeon).", "PBEsol+U single point (22 atoms, 45 k-points, spin-polarised): 9 s on 16 vCPUs (AMD EPYC).", "PBEsol+U relaxation, 3 runs (22 atoms, spin-polarised): from 10 s (36 k-points, 2 steps) to 28 s (45 k-points, 14 steps) on 16 vCPUs (AMD EPYC), summing to 58 s.", "PBEsol+U single point with band energies, 2 runs (22 atoms, 96 k-points, spin-polarised): 19 s (bands at 33 k-points) and 35 s (bands at 116 k-points) on 16 vCPUs (AMD EPYC).", "PBEsol+U DFPT Γ-point phonons, permittivity and Born charges with their ground state (22 atoms, 36 k-points, further k-points of its own for the field's response, spin-polarised): 90 s on 16 vCPUs (AMD EPYC).", "Together these used 7.1 vCPU-hours."]}}